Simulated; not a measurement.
{"formula": "ZnInGaO4", "space_group": "R3m", "property": "point defect", "of": {"defect": "Si on Zn's site"}, "method": {"name": "DD-RSH-CAM supercell at one k-point, with the atoms relaxed from where r²SCAN left them after a search in PBEsol, and corrected for its size, with r²SCAN's changes of energy in a larger supercell of 175 atoms", "program": "VASP 6.6.1, with our DFT code for the band gap and the permittivities, and pydefect 0.10.1 for the correction", "known_error": "This sort of defect wasn't checked systematically, but donors' levels deeper than 0.1 eV were 0.4 eV from measured ones on average, and anion vacancies' 0.2 eV; those tests had no larger supercell and no relaxation in the hybrid. This method failed a later check on impurities of many sorts, though it would have passed without the cases in Ge. It missed 6 of 24 measured levels, and we allowed at most a fifth. With each missed one put at a band edge, it was off by 19% of the gap on average, and a guess of mid-gap by 28%. That leaves out 82 more, which it hadn't settled or hadn't been run for. Of the 17 in hosts other than Ge it missed 3, and was off by 14%, against that guess's 25%."}, "notes": ["Charges from +2 to 0 were calculated, in a supercell of 63 atoms whose images lie 9.9 Å apart. There, at one mean-value k-point, away from Γ, VASP relaxed eleven defect structures with PBEsol, and then, with r²SCAN, the best at each charge that the defect held. A relaxation stops, often at its first step in the second functional, once it is predicted to gain under 4 meV more in the first or 8 meV in the second, and that gain is counted. One that runs out of steps may have up to 50 meV left. The size correction (after Kumagai and Oba) uses a static permittivity of 9.4 to 13.0 by axis.", "Only the nearest neighbours are listed, so longer bonds may be left out.", "The remaining notes are on the crystal's structure and ground state.", "The gap of an oxide of Zn, Cd, In or tetravalent Sn in r²SCAN is often half the real one."], "caution": "Some of these results are doubtful; see the notes after them.", "values": {"host_band_gap_eV": 4.47, "stable_charges": [2, 1, 0], "further_charges_may_be_stable": true, "transition_levels": [{"charges": "+2/+1", "above_valence_band_eV": 4.36, "below_conduction_band_eV": 0.11, "kind": "shallow donor"}, {"charges": "+1/0", "above_valence_band_eV": 4.44, "below_conduction_band_eV": 0.03, "kind": "shallow donor"}]}, "structure": {"cell": {"a": 3.311, "c": 25.764}, "sites": [["Zn", "3a", 0, 0, 0], ["In", "3a", 0, 0, 0.2157], ["Ga", "3a", 0, 0, 0.4316], ["O", "3a", 0, 0, 0.0977], ["O", "3a", 0, 0, 0.3553], ["O", "3a", 0, 0, 0.5074], ["O", "3a", 0, 0, 0.9235]], "relaxed_in": "r²SCAN", "starting_structure": "a calculated one from the Materials Project"}, "ground_state": {"method": "r²SCAN", "program": "our DFT code", "energy_above_hull_meV_per_atom": 22, "magnetic_order": "none"}, "notes_on_the_results": {"notes": ["VASP then relaxed the perfect cell and two of the defect's structures in DD-RSH-CAM, on the same lattice. The perfect cell's atoms moved by up to 0.02 Å, which gained 0.05 eV, and the defect's structures were given the same moves beforehand. The valence-band top is the perfect cell's highest level, moved by r²SCAN's step from its k-point to the true top. The gap of 4.47 eV is DD-RSH-CAM's by our DFT code on r²SCAN's structure, plus the 0.05 eV by which relaxing widened it at the cell's k-point. DD-RSH-CAM's share of exact exchange falls from 100% at short range to 24% at long range, which is the inverse of the crystal's electronic permittivity, and is half way between at 0.3 Å.", "With r²SCAN, VASP also relaxed the states that are stable or nearly so in a larger supercell, of 175 atoms whose images lie 12.8 Å apart, and corrected them likewise. That changed their energies by −0.07 eV at +2. DD-RSH-CAM wasn't run in that cell, and its energies at those charges are given the same changes.", "As the Fermi level rises through the gap, the defect's charge goes from +2 to +1, then 0. (+2/+1) is shallow: no deeper state of its electron was found, and a hydrogen-like model with a calculated band mass of 0.23 free-electron masses binds it by roughly 0.11 eV. (+1/0) is shallow: no deeper state of its electron was found, and a hydrogen-like model with a calculated band mass of 0.23 free-electron masses binds it by roughly 0.029 eV. No negative state was found to be stable in the gap.", "Counting from the valence-band top, the study from r²SCAN's energies, in HSE06's gap of 3.0 eV, has (+2/+1) shallow, about 0.11 eV from the conduction-band bottom by a hydrogen-like model; (+1/0) shallow, about 0.029 eV from the conduction-band bottom by a hydrogen-like model.", "At a charge of +2, it has 4 O at 1.65 Å, where Zn had 4 O at 2.00 Å.", "In DD-RSH-CAM some of the charge is in a band at a charge of +1, so that state is left out.", "The defect's own relaxation in DD-RSH-CAM gained 0.08 eV at +2.", "No run was made at a negative charge, since the search stops where PBEsol shows no level of the defect's own for more electrons, so such a state isn't ruled out.", "These further numbers aren't settled. A state at a charge of +1 isn't counted, since some of the charge is in a band. If it is counted, then by DD-RSH-CAM's own states, at +2 and +1, (+2/+1) lies 0.00 eV below the conduction-band bottom. The energy of so spread an electron depends on the cell. At its one k-point, the perfect crystal's lowest empty level lies 0.99 eV above the conduction-band bottom, and the electron gains up to 0.48 eV by exchange with itself.", "A shallow level's depth isn't the hybrid's own, since the model takes its mass and permittivity from the study in r²SCAN. In our tests on nine oxides of Zn, Cd or main-group metals, DD-RSH-CAM's gap was always wider than the measured one, by 0.7 eV on average. So this gap may be too wide, and levels may lie nearer one edge or both than is given.", "The functionals r²SCAN, HSE06 and DD-RSH-CAM agree that this defect can turn positive (a donor level), and that it is stable at a charge of +2, +1 and 0. A level counts here however deep it is, and needn't dope the crystal. Further charges may be stable in each. Of the levels that can be compared, (+2/+1) differs most: r²SCAN, HSE06 and DD-RSH-CAM make it shallow by the same hydrogen-like model, and differ by 2% of the gap. These results aren't independent: each hybrid starts from r²SCAN's structures and spins and tries no other charge, and r²SCAN takes HSE06's band edges.", "Across a series of dopants on Zn's site in this crystal, r²SCAN, HSE06 and DD-RSH-CAM mostly agree on the trend of the levels that all three give as values. Among 15 dopants, 74 pairs of those levels have the same charges and lie at least 5% of the gap apart in some functional, and all three put 62 of these pairs in the same order. That leaves out any level that one of them doesn't settle, on which they may agree less. On whether a dopant can turn positive, negative, both or neither anywhere in the gap, they agree for 13 of the 15 whose stable charges all three give."]}, "run_times": {"this_property": ["Our DFT code, r²SCAN DFPT permittivity and Born charges with their ground state (7 atoms, 256 k-points, further k-points of its own for the field's response): 12 s on 16 vCPUs (AMD EPYC).", "Our DFT code, RPA@r²SCAN dielectric matrix at one q-point with its ground state (7 atoms, 16 k-points, 732 empty bands, 150 eV screening cutoff): 9 s on 4 vCPUs (AMD EPYC).", "Our DFT code, DD-RSH-CAM single point (7 atoms, 121 k-points): 15 s on 16 vCPUs (AMD EPYC).", "Our DFT code, DD-RSH-CAM's screened stand-in single point with band energies (7 atoms, 121 k-points, bands at 3 k-points): 36 s on 16 vCPUs (AMD EPYC).", "Our DFT code, r²SCAN single point (7 atoms, 121 k-points): 4 s on 4 vCPUs (AMD EPYC).", "Our DFT code, HSE06 single point with band energies (7 atoms, 121 k-points, bands at 3 k-points): 31 s on 16 vCPUs (AMD EPYC).", "Our DFT code, r²SCAN single point with band energies (7 atoms, 432 k-points, bands at 4 k-points): 5 s on 4 vCPUs (AMD EPYC).", "Our DFT code, r²SCAN DFPT Γ-point phonons, permittivity and Born charges with their ground state (7 atoms, 256 k-points, further k-points of its own for the field's response): 15 s on 16 vCPUs (AMD EPYC).", "pydefect, finite-size charge corrections, 9 runs: 2 to 3 s each on 4 vCPUs (Intel Xeon), summing to 19 s.", "Its runs, timed or not, include those on the perfect crystal, and the semilocal search for the defect's structures."]}}